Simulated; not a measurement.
{"series": "Fluorite oxides with 2 In on cation sites and 1 anion vacancy, in a cell of 32 formula units, as a (111) film at 0% strain", "what_changes": "the host", "about": "These values are gathered from the members' own records, and the series may have further members that aren't given here. A pair of members is compared in the methods that have both. The methods disagree on it if two put it in opposite orders, each by more than any stated margin, and it's otherwise too close to tell if one is within that margin. Signs are counted likewise. A percentage is null where the mean size is within the margin. Agreement between methods doesn't show that they're right.", "quantities": [{"quantity": "the monoclinic (P2₁/c) phase's energy over that of the polar phase in the film's named orientation, in meV per formula unit", "methods_and_checks": ["DFT, from structures that the learned potential PET-MAD proposed. Each semilocal functional has its own relaxations, and any other method is a single point on those of r²SCAN+rVV10. A film is a bulk cell, strained from its own composition's stress-free polar phase. This phase takes its lowest orientation on that plane in r²SCAN+rVV10, while the polar one that it's set against isn't turned. The other methods mostly keep that orientation, which needn't be their lowest. The nearest checks against measurements follow, for r²SCAN+rVV10. The tetragonal phase's energy over the monoclinic's at 0 K, against the heats of that change in hot HfO2 and ZrO2: 28% too high on 2 values (mark 30%); the change is 98% off. This missed our marks. Whether the dopants with which one lab found a high remanent polarisation (Y, La, Sr, Ba, Nd, Sm and Er) favour polar over monoclinic HfO2, at 6.25%, more than those with a low one (Al, Ga, In, Mg, Co and Ni): 42 of 42 pairs go the right way. This met our marks. The order within either group wasn't tested. Which way HfO2's phases move with more Y, Sr, Ba, Mg or Ce, against experiment: 5 of 6 go the right way. This met our marks. The wrong one is Mg's."], "members": [{"member": "HfO2", "note": "Its own record lists a doubt. The cell that is listed as the monoclinic phase is strongly distorted, and lies 25% of the way to the polar phase.", "r²SCAN": 18.7, "PBEsol": 29.3, "LDA": 50.2, "HSE06": 4.3}, {"member": "ZrO2", "r²SCAN+rVV10": 58.0, "r²SCAN": 58.2, "PBEsol": 52.7, "LDA": 57.5, "HSE06": 63.4}]}, {"quantity": "the tetragonal (P4₂/nmc) phase's energy over that of the polar phase in the film's named orientation, in meV per formula unit", "methods_and_checks": ["DFT, from structures that the learned potential PET-MAD proposed. Each semilocal functional has its own relaxations, and any other method is a single point on those of r²SCAN+rVV10. A film is a bulk cell, strained from its own composition's stress-free polar phase. This phase takes its lowest orientation on that plane in r²SCAN+rVV10, while the polar one that it's set against isn't turned. The other methods mostly keep that orientation, which needn't be their lowest. The nearest checks against measurements follow, for r²SCAN+rVV10. The tetragonal phase's energy over the monoclinic's at 0 K, against the heats of that change in hot HfO2 and ZrO2: 28% too high on 2 values (mark 30%); the change is 98% off. This missed our marks. Whether the dopants with which one lab found a high remanent polarisation (Y, La, Sr, Ba, Nd, Sm and Er) favour polar over monoclinic HfO2, at 6.25%, more than those with a low one (Al, Ga, In, Mg, Co and Ni): 42 of 42 pairs go the right way. This met our marks. The order within either group wasn't tested. Which way HfO2's phases move with more Y, Sr, Ba, Mg or Ce, against experiment: 5 of 6 go the right way. This met our marks. The wrong one is Mg's."], "members": [{"member": "HfO2", "note": "Its own record lists a doubt. The cell that is listed as tetragonal is so only on average. It has distorted with the cell's own period, and only 53% of the Hf and Zr that could have eight bonds keep them. An undistorted tetragonal phase would lie higher.", "r²SCAN+rVV10": 50.4, "r²SCAN": 50.3, "PBEsol": 44.5, "LDA": 40.7, "HSE06": 46.2}, {"member": "ZrO2", "r²SCAN+rVV10": 13.6, "r²SCAN": 18.5, "PBEsol": 14.2, "LDA": -1.0, "HSE06": 20.4}], "agreement": {"margin": 2.0, "all methods": {"on_each_member's_sign": {"agree": 1, "disagree": 0, "too_close_to_tell": 1}, "on_each_pair's_order": {"agree": 1, "disagree": 0}}, "r²SCAN against r²SCAN+rVV10": {"on_each_member's_sign": {"agree": 2, "disagree": 0}, "on_each_pair's_order": {"agree": 1, "disagree": 0}, "mean_difference": 2.4, "mean_absolute_difference_as_percent_of_the_mean_size": 7.8, "mean_absolute_difference_in_changes_between_members_as_percent_of_their_mean_size": 13.6}, "PBEsol against r²SCAN+rVV10": {"on_each_member's_sign": {"agree": 2, "disagree": 0}, "on_each_pair's_order": {"agree": 1, "disagree": 0}, "mean_difference": -2.65, "mean_absolute_difference_as_percent_of_the_mean_size": 10.2, "mean_absolute_difference_in_changes_between_members_as_percent_of_their_mean_size": 17.7}, "LDA against r²SCAN+rVV10": {"on_each_member's_sign": {"agree": 1, "disagree": 0, "too_close_to_tell": 1}, "on_each_pair's_order": {"agree": 1, "disagree": 0}, "mean_difference": -12.1, "mean_absolute_difference_as_percent_of_the_mean_size": 38.0, "mean_absolute_difference_in_changes_between_members_as_percent_of_their_mean_size": 13.3}, "HSE06 against r²SCAN+rVV10": {"on_each_member's_sign": {"agree": 2, "disagree": 0}, "on_each_pair's_order": {"agree": 1, "disagree": 0}, "mean_difference": 1.3, "mean_absolute_difference_as_percent_of_the_mean_size": 17.2, "mean_absolute_difference_in_changes_between_members_as_percent_of_their_mean_size": 29.9}}}, {"quantity": "the best-oriented polar phase's energy over that of the polar phase in the film's named orientation, in meV per formula unit", "methods_and_checks": ["DFT, from structures that the learned potential PET-MAD proposed. Each semilocal functional has its own relaxations, and any other method is a single point on those of r²SCAN+rVV10. A film is a bulk cell, strained from its own composition's stress-free polar phase. This phase takes its lowest orientation on that plane in r²SCAN+rVV10, while the polar one that it's set against isn't turned. The other methods mostly keep that orientation, which needn't be their lowest. The nearest checks against measurements follow, for r²SCAN+rVV10. The tetragonal phase's energy over the monoclinic's at 0 K, against the heats of that change in hot HfO2 and ZrO2: 28% too high on 2 values (mark 30%); the change is 98% off. This missed our marks. Whether the dopants with which one lab found a high remanent polarisation (Y, La, Sr, Ba, Nd, Sm and Er) favour polar over monoclinic HfO2, at 6.25%, more than those with a low one (Al, Ga, In, Mg, Co and Ni): 42 of 42 pairs go the right way. This met our marks. The order within either group wasn't tested. Which way HfO2's phases move with more Y, Sr, Ba, Mg or Ce, against experiment: 5 of 6 go the right way. This met our marks. The wrong one is Mg's."], "members": [{"member": "HfO2", "r²SCAN+rVV10": 0.0, "r²SCAN": 0.0, "PBEsol": 0.0, "LDA": 0.0, "HSE06": 0.0}, {"member": "ZrO2", "r²SCAN+rVV10": 0.0, "r²SCAN": 0.0, "PBEsol": 0.0, "LDA": 0.0, "HSE06": 0.0}], "agreement": {"margin": 2.0, "all methods": {"on_each_member's_sign": {"agree": 0, "disagree": 0, "too_close_to_tell": 2}, "on_each_pair's_order": {"agree": 0, "disagree": 0, "too_close_to_tell": 1}}, "r²SCAN against r²SCAN+rVV10": {"on_each_member's_sign": {"agree": 0, "disagree": 0, "too_close_to_tell": 2}, "on_each_pair's_order": {"agree": 0, "disagree": 0, "too_close_to_tell": 1}, "mean_difference": 0.0, "mean_absolute_difference_as_percent_of_the_mean_size": null, "mean_absolute_difference_in_changes_between_members_as_percent_of_their_mean_size": null}, "PBEsol against r²SCAN+rVV10": {"on_each_member's_sign": {"agree": 0, "disagree": 0, "too_close_to_tell": 2}, "on_each_pair's_order": {"agree": 0, "disagree": 0, "too_close_to_tell": 1}, "mean_difference": 0.0, "mean_absolute_difference_as_percent_of_the_mean_size": null, "mean_absolute_difference_in_changes_between_members_as_percent_of_their_mean_size": null}, "LDA against r²SCAN+rVV10": {"on_each_member's_sign": {"agree": 0, "disagree": 0, "too_close_to_tell": 2}, "on_each_pair's_order": {"agree": 0, "disagree": 0, "too_close_to_tell": 1}, "mean_difference": 0.0, "mean_absolute_difference_as_percent_of_the_mean_size": null, "mean_absolute_difference_in_changes_between_members_as_percent_of_their_mean_size": null}, "HSE06 against r²SCAN+rVV10": {"on_each_member's_sign": {"agree": 0, "disagree": 0, "too_close_to_tell": 2}, "on_each_pair's_order": {"agree": 0, "disagree": 0, "too_close_to_tell": 1}, "mean_difference": 0.0, "mean_absolute_difference_as_percent_of_the_mean_size": null, "mean_absolute_difference_in_changes_between_members_as_percent_of_their_mean_size": null}}}, {"quantity": "the polar phase's gap, in eV", "methods_and_checks": ["DFT, from structures that the learned potential PET-MAD proposed. Each semilocal functional has its own relaxations, and any other method is a single point on those of r²SCAN+rVV10. A film is a bulk cell, strained from its own composition's stress-free polar phase. The gap counts a defect's level. The nearest checks against measurements follow. The HSE06 gap, against a film of Hf0.5Zr0.5O2: 6% too high on 1 value (mark 10%). This met our marks."], "members": [{"member": "HfO2", "r²SCAN+rVV10": 3.94, "r²SCAN": 4.01, "PBEsol": 3.5, "LDA": 3.49, "HSE06": 5.07}, {"member": "ZrO2", "r²SCAN+rVV10": 3.84, "r²SCAN": 3.9, "PBEsol": 3.42, "LDA": 3.41, "HSE06": 4.96}], "agreement": {"margin": 0.03, "all methods": {"on_each_member's_sign": {"agree": 2, "disagree": 0}, "on_each_pair's_order": {"agree": 1, "disagree": 0}}, "r²SCAN against r²SCAN+rVV10": {"on_each_member's_sign": {"agree": 2, "disagree": 0}, "on_each_pair's_order": {"agree": 1, "disagree": 0}, "mean_difference": 0.065, "mean_absolute_difference_as_percent_of_the_mean_size": 1.7, "mean_absolute_difference_in_changes_between_members_as_percent_of_their_mean_size": 10.0}, "PBEsol against r²SCAN+rVV10": {"on_each_member's_sign": {"agree": 2, "disagree": 0}, "on_each_pair's_order": {"agree": 1, "disagree": 0}, "mean_difference": -0.43, "mean_absolute_difference_as_percent_of_the_mean_size": 11.1, "mean_absolute_difference_in_changes_between_members_as_percent_of_their_mean_size": 20.0}, "LDA against r²SCAN+rVV10": {"on_each_member's_sign": {"agree": 2, "disagree": 0}, "on_each_pair's_order": {"agree": 1, "disagree": 0}, "mean_difference": -0.44, "mean_absolute_difference_as_percent_of_the_mean_size": 11.3, "mean_absolute_difference_in_changes_between_members_as_percent_of_their_mean_size": 20.0}, "HSE06 against r²SCAN+rVV10": {"on_each_member's_sign": {"agree": 2, "disagree": 0}, "on_each_pair's_order": {"agree": 1, "disagree": 0}, "mean_difference": 1.13, "mean_absolute_difference_as_percent_of_the_mean_size": 28.9, "mean_absolute_difference_in_changes_between_members_as_percent_of_their_mean_size": 10.0}}}, {"quantity": "the barrier to uniform reversal by the tetragonal structure, in meV per formula unit", "methods_and_checks": ["DFT, from structures that the learned potential PET-MAD proposed. Each semilocal functional has its own relaxations, and any other method is a single point on those of r²SCAN+rVV10. A film is a bulk cell, strained from its own composition's stress-free polar phase. A barrier is its top over the starting state, so it leaves out the larger climb from any lower structure on the way. Barriers have no measured values. The nearest checks against measurements follow, for r²SCAN+rVV10. The steepest slope of a uniform reversal's energy against its polarisation, on the route where it's least, against the coercive fields along c of (111) HfO2 films with Ce, Y or Zr: 7.7 times as large on 5 values (mark 50%). This missed our marks. Films switch by nuclei and moving walls."], "members": [{"member": "HfO2", "r²SCAN+rVV10": 65.6, "r²SCAN": 66.5, "PBEsol": 61.7, "LDA": 59.0, "HSE06": 63.3}, {"member": "ZrO2", "r²SCAN+rVV10": 29.7, "r²SCAN": 29.8, "PBEsol": 29.4, "LDA": 25.8, "HSE06": 29.8}], "agreement": {"margin": 2.0, "all methods": {"on_each_member's_sign": {"agree": 2, "disagree": 0}, "on_each_pair's_order": {"agree": 1, "disagree": 0}}, "r²SCAN against r²SCAN+rVV10": {"on_each_member's_sign": {"agree": 2, "disagree": 0}, "on_each_pair's_order": {"agree": 1, "disagree": 0}, "mean_difference": 0.5, "mean_absolute_difference_as_percent_of_the_mean_size": 1.0, "mean_absolute_difference_in_changes_between_members_as_percent_of_their_mean_size": 2.2}, "PBEsol against r²SCAN+rVV10": {"on_each_member's_sign": {"agree": 2, "disagree": 0}, "on_each_pair's_order": {"agree": 1, "disagree": 0}, "mean_difference": -2.1, "mean_absolute_difference_as_percent_of_the_mean_size": 4.4, "mean_absolute_difference_in_changes_between_members_as_percent_of_their_mean_size": 10.0}, "LDA against r²SCAN+rVV10": {"on_each_member's_sign": {"agree": 2, "disagree": 0}, "on_each_pair's_order": {"agree": 1, "disagree": 0}, "mean_difference": -5.25, "mean_absolute_difference_as_percent_of_the_mean_size": 11.0, "mean_absolute_difference_in_changes_between_members_as_percent_of_their_mean_size": 7.5}, "HSE06 against r²SCAN+rVV10": {"on_each_member's_sign": {"agree": 2, "disagree": 0}, "on_each_pair's_order": {"agree": 1, "disagree": 0}, "mean_difference": -1.1, "mean_absolute_difference_as_percent_of_the_mean_size": 2.5, "mean_absolute_difference_in_changes_between_members_as_percent_of_their_mean_size": 6.7}}}, {"quantity": "the barrier to uniform reversal across the cation planes, in meV per formula unit", "methods_and_checks": ["DFT, from structures that the learned potential PET-MAD proposed. Each semilocal functional has its own relaxations, and any other method is a single point on those of r²SCAN+rVV10. A film is a bulk cell, strained from its own composition's stress-free polar phase. A barrier is its top over the starting state, so it leaves out the larger climb from any lower structure on the way. Barriers have no measured values. The nearest checks against measurements follow, for r²SCAN+rVV10. The steepest slope of a uniform reversal's energy against its polarisation, on the route where it's least, against the coercive fields along c of (111) HfO2 films with Ce, Y or Zr: 7.7 times as large on 5 values (mark 50%). This missed our marks. Films switch by nuclei and moving walls."], "members": [{"member": "HfO2", "r²SCAN+rVV10": 183.5, "r²SCAN": 192.5, "PBEsol": 181.1, "LDA": 182.6, "HSE06": 205.4}, {"member": "ZrO2", "r²SCAN+rVV10": 149.0, "r²SCAN": 158.1, "PBEsol": 150.3, "LDA": 152.1, "HSE06": 176.6}], "agreement": {"margin": 2.0, "all methods": {"on_each_member's_sign": {"agree": 2, "disagree": 0}, "on_each_pair's_order": {"agree": 1, "disagree": 0}}, "r²SCAN against r²SCAN+rVV10": {"on_each_member's_sign": {"agree": 2, "disagree": 0}, "on_each_pair's_order": {"agree": 1, "disagree": 0}, "mean_difference": 9.05, "mean_absolute_difference_as_percent_of_the_mean_size": 5.4, "mean_absolute_difference_in_changes_between_members_as_percent_of_their_mean_size": 0.3}, "PBEsol against r²SCAN+rVV10": {"on_each_member's_sign": {"agree": 2, "disagree": 0}, "on_each_pair's_order": {"agree": 1, "disagree": 0}, "mean_difference": -0.55, "mean_absolute_difference_as_percent_of_the_mean_size": 1.1, "mean_absolute_difference_in_changes_between_members_as_percent_of_their_mean_size": 10.7}, "LDA against r²SCAN+rVV10": {"on_each_member's_sign": {"agree": 2, "disagree": 0}, "on_each_pair's_order": {"agree": 1, "disagree": 0}, "mean_difference": 1.1, "mean_absolute_difference_as_percent_of_the_mean_size": 1.2, "mean_absolute_difference_in_changes_between_members_as_percent_of_their_mean_size": 11.6}, "HSE06 against r²SCAN+rVV10": {"on_each_member's_sign": {"agree": 2, "disagree": 0}, "on_each_pair's_order": {"agree": 1, "disagree": 0}, "mean_difference": 24.8, "mean_absolute_difference_as_percent_of_the_mean_size": 14.9, "mean_absolute_difference_in_changes_between_members_as_percent_of_their_mean_size": 16.5}}}, {"quantity": "the barrier on the lowest free path found, in meV per formula unit", "methods_and_checks": ["DFT, from structures that the learned potential PET-MAD proposed. Each semilocal functional has its own relaxations, and any other method is a single point on those of r²SCAN+rVV10. A film is a bulk cell, strained from its own composition's stress-free polar phase. A barrier is its top over the starting state, so it leaves out the larger climb from any lower structure on the way. On a free path the rows of atoms needn't reverse in step, so its barrier depends on the cell's size. The main method is r²SCAN+rVV10. The other methods have only the saddle that is highest in the main one. Barriers have no measured values. The nearest checks against measurements follow, for r²SCAN+rVV10. The steepest slope of a uniform reversal's energy against its polarisation, on the route where it's least, against the coercive fields along c of (111) HfO2 films with Ce, Y or Zr: 7.7 times as large on 5 values (mark 50%). This missed our marks. Films switch by nuclei and moving walls."], "members": [{"member": "HfO2", "r²SCAN+rVV10": 56.7, "r²SCAN": 55.5, "PBEsol": 52.6, "LDA": 56.3, "HSE06": 53.9}, {"member": "ZrO2", "r²SCAN+rVV10": 28.5, "r²SCAN": 28.9, "PBEsol": 28.0, "LDA": 23.8, "HSE06": 28.8}], "agreement": {"margin": 2.0, "all methods": {"on_each_member's_sign": {"agree": 2, "disagree": 0}, "on_each_pair's_order": {"agree": 1, "disagree": 0}}, "r²SCAN against r²SCAN+rVV10": {"on_each_member's_sign": {"agree": 2, "disagree": 0}, "on_each_pair's_order": {"agree": 1, "disagree": 0}, "mean_difference": -0.4, "mean_absolute_difference_as_percent_of_the_mean_size": 1.9, "mean_absolute_difference_in_changes_between_members_as_percent_of_their_mean_size": 5.7}, "PBEsol against r²SCAN+rVV10": {"on_each_member's_sign": {"agree": 2, "disagree": 0}, "on_each_pair's_order": {"agree": 1, "disagree": 0}, "mean_difference": -2.3, "mean_absolute_difference_as_percent_of_the_mean_size": 5.4, "mean_absolute_difference_in_changes_between_members_as_percent_of_their_mean_size": 12.8}, "LDA against r²SCAN+rVV10": {"on_each_member's_sign": {"agree": 2, "disagree": 0}, "on_each_pair's_order": {"agree": 1, "disagree": 0}, "mean_difference": -2.55, "mean_absolute_difference_as_percent_of_the_mean_size": 6.0, "mean_absolute_difference_in_changes_between_members_as_percent_of_their_mean_size": 15.2}, "HSE06 against r²SCAN+rVV10": {"on_each_member's_sign": {"agree": 2, "disagree": 0}, "on_each_pair's_order": {"agree": 1, "disagree": 0}, "mean_difference": -1.25, "mean_absolute_difference_as_percent_of_the_mean_size": 3.6, "mean_absolute_difference_in_changes_between_members_as_percent_of_their_mean_size": 11.0}}}, {"quantity": "the polarisation that reverses by the tetragonal structure, in μC/cm²", "methods_and_checks": ["DFT, from structures that the learned potential PET-MAD proposed. Each semilocal functional has its own relaxations, and any other method is a single point on those of r²SCAN+rVV10. A film is a bulk cell, strained from its own composition's stress-free polar phase. The nearest checks against measurements follow, for r²SCAN+rVV10. The polarisation by the tetragonal route, against spontaneous ones inferred from Y-doped HfO2 films: 12% off on 3 values (mark 20%). This met our marks. That polarisation, against √3 times the remanent one of (111) HfO2 films with Ce, Y or Zr: 2.1 times as large on 5 values (mark 20%); the changes are 46% off; 2 of 2 go the right way. This missed our marks. A remanent value counts only the part of a film that is polar and switches."], "members": [{"member": "HfO2", "r²SCAN+rVV10": 50.1, "r²SCAN": 48.5, "PBEsol": 50.5, "LDA": 52.7}, {"member": "ZrO2", "r²SCAN+rVV10": 49.6, "r²SCAN": 47.7, "PBEsol": 50.2, "LDA": 52.0}], "agreement": {"margin": 0.3, "all methods": {"on_each_member's_sign": {"agree": 2, "disagree": 0}, "on_each_pair's_order": {"agree": 0, "disagree": 0, "too_close_to_tell": 1}}, "r²SCAN against r²SCAN+rVV10": {"on_each_member's_sign": {"agree": 2, "disagree": 0}, "on_each_pair's_order": {"agree": 1, "disagree": 0}, "mean_difference": -1.75, "mean_absolute_difference_as_percent_of_the_mean_size": 3.5, "mean_absolute_difference_in_changes_between_members_as_percent_of_their_mean_size": 60.0}, "PBEsol against r²SCAN+rVV10": {"on_each_member's_sign": {"agree": 2, "disagree": 0}, "on_each_pair's_order": {"agree": 0, "disagree": 0, "too_close_to_tell": 1}, "mean_difference": 0.5, "mean_absolute_difference_as_percent_of_the_mean_size": 1.0, "mean_absolute_difference_in_changes_between_members_as_percent_of_their_mean_size": 40.0}, "LDA against r²SCAN+rVV10": {"on_each_member's_sign": {"agree": 2, "disagree": 0}, "on_each_pair's_order": {"agree": 1, "disagree": 0}, "mean_difference": 2.5, "mean_absolute_difference_as_percent_of_the_mean_size": 5.0, "mean_absolute_difference_in_changes_between_members_as_percent_of_their_mean_size": 40.0}}}, {"quantity": "the polarisation that reverses across the cation planes, in μC/cm²", "methods_and_checks": ["DFT, from structures that the learned potential PET-MAD proposed. Each semilocal functional has its own relaxations, and any other method is a single point on those of r²SCAN+rVV10. A film is a bulk cell, strained from its own composition's stress-free polar phase. The nearest checks against measurements follow, for r²SCAN+rVV10. The polarisation by the tetragonal route, against spontaneous ones inferred from Y-doped HfO2 films: 12% off on 3 values (mark 20%). This met our marks. That polarisation, against √3 times the remanent one of (111) HfO2 films with Ce, Y or Zr: 2.1 times as large on 5 values (mark 20%); the changes are 46% off; 2 of 2 go the right way. This missed our marks. A remanent value counts only the part of a film that is polar and switches."], "members": [{"member": "HfO2", "r²SCAN+rVV10": 68.2, "r²SCAN": 69.3, "PBEsol": 67.9, "LDA": 67.8}, {"member": "ZrO2", "r²SCAN+rVV10": 67.2, "r²SCAN": 68.5, "PBEsol": 67.0, "LDA": 67.2}], "agreement": {"margin": 0.3, "all methods": {"on_each_member's_sign": {"agree": 2, "disagree": 0}, "on_each_pair's_order": {"agree": 1, "disagree": 0}}, "r²SCAN against r²SCAN+rVV10": {"on_each_member's_sign": {"agree": 2, "disagree": 0}, "on_each_pair's_order": {"agree": 1, "disagree": 0}, "mean_difference": 1.2, "mean_absolute_difference_as_percent_of_the_mean_size": 1.8, "mean_absolute_difference_in_changes_between_members_as_percent_of_their_mean_size": 20.0}, "PBEsol against r²SCAN+rVV10": {"on_each_member's_sign": {"agree": 2, "disagree": 0}, "on_each_pair's_order": {"agree": 1, "disagree": 0}, "mean_difference": -0.25, "mean_absolute_difference_as_percent_of_the_mean_size": 0.4, "mean_absolute_difference_in_changes_between_members_as_percent_of_their_mean_size": 10.0}, "LDA against r²SCAN+rVV10": {"on_each_member's_sign": {"agree": 2, "disagree": 0}, "on_each_pair's_order": {"agree": 1, "disagree": 0}, "mean_difference": -0.2, "mean_absolute_difference_as_percent_of_the_mean_size": 0.3, "mean_absolute_difference_in_changes_between_members_as_percent_of_their_mean_size": 40.0}}}]}